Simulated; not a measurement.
{"formula": "Nb6CoGa2", "space_group": "P-62m", "property": "Bader charges", "method": {"name": "r²SCAN, with Bader's analysis of the density", "program": "our DFT code", "known_error": "In our tests on over 100 crystals, our DFT code's and VASP's mean charges of an element differed by 0.01 e in the median, and by about 0.3 e at most, in perchlorates, where our DFT code's match a calculation with all the electrons."}, "notes": ["A Bader charge is not an oxidation state: in a salt it's usually smaller, and in an alloy it also counts how the atoms share the space.", "Our own script averages the atoms' charges, and gives any maximum of the density on a bond between two like atoms of a non-metal or metalloid to those atoms.", "Electrons between the atoms, as in an electride, count as an atom's unless the density has a maximum there.", "The remaining notes are on the crystal's structure and ground state.", "r²SCAN puts the magnetic metals Cr, Fe and Co too low in energy beside many of their compounds, so one that has been made can seem unstable, most of all where that element is among its competing phases."], "values": {"mean_charges_e": {"Nb": 0.63, "Co": -1.5, "Ga": -1.14}, "mean_basin_volumes_Å3": {"Nb": 16.4, "Co": 15.8, "Ga": 17.9}}, "structure": {"cell": {"a": 7.153, "c": 3.382}, "sites": [["Nb", "3f", 0.4113, 0, 0], ["Nb", "3g", 0.7479, 0, 0.5], ["Co", "1a", 0, 0, 0], ["Ga", "2d", "1/3", "2/3", 0.5]], "relaxed_in": "r²SCAN", "starting_structure": "a calculated one from the Alexandria database"}, "ground_state": {"method": "r²SCAN", "program": "our DFT code", "energy_above_hull_meV_per_atom": 30, "magnetic_order": "none"}, "run_times": {"this_property": ["Our DFT code, r²SCAN single point with Bader charges (9 atoms, 735 k-points): 40 s on 4 vCPUs (AMD EPYC)."]}}